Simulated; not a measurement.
{"subject": "A step of wet etching: the Si–C bond of SiF₃–CH₃, attacked in water by F⁻, with 6 further water molecules", "context": "The cluster is a free molecule that stands for one site of a low-k organosilicate, with no lattice to hold it. The etchant is met in ammonium fluoride and buffered HF. Clusters and etchants are crossed systematically, so this needn't be a workable etch, and one step's rate isn't a film's etch rate.", "cluster_smiles": "F[Si:1](F)(F)[CH3:2]", "etchant_smiles": "[F-:3]", "numbered_atoms": "1 is the centre, 2 leaves it, and 3 or an atom like it attacks. Protons on N, O, S and halogens are free to move, so the names are of the starting forms.", "total_charge": -1, "method": {"search": "A learned potential (OrbMol-v2), with a correction for the solvent that we fitted to DFT, searched at random for the complexes, intermediates and saddles, with protons passing directly or by way of the other molecules. It kept only paths on which the named etchant breaks the named bond, though a water may bind the centre too, and which leave the cluster's other bonds whole. So an attack by another of the molecules, on another bond or on a capping group may be faster. Most of that search ran on a quicker network that we taught to copy the potential, which then refined the lowest. All structures are closed shells, so no path by way of radicals, or of the solid's own electrons and holes, was searched.", "structures_and_vibrations": "B3LYP-D4 in PySCF, in a C-PCM continuum of water with SMD's radii (but at least 2 Å for metals), then converged the lowest candidates, followed each saddle downhill to both its ends by relaxations in short steps, and gave the vibrations, by differences of its forces. Its basis is def2-SVP on H to F, and def2-TZVP on heavier atoms without the main groups' f functions, with diffuse functions on N, chalcogens and halogens. Every structure, vibration and energy here is from DFT or beyond. ", "energies": "Final energies are single points by PySCF, in the def2-TZVPD basis with density fitting, in SMD's continuum of water at 25 °C, with SMD18's radii for Br and I and at least 2 Å for each metal. Elements past Kr have def2's scalar-relativistic core potentials, and there is no other relativity, no spin–orbit coupling and no counterpoise correction. The second continuum is C-PCM, with 1.2 times the van der Waals radii (1.32 Å for H, and at least 2.4 Å for metals) and no surface tensions. The values in a vacuum are on the same structures. There most ions with two or more negative charges don't bind their last electrons, which only the basis holds in. CCSD(T) is a composite estimate of its basis limit in a vacuum, with ωB97M-V's solvation energy added: Hartree–Fock in quadruple zeta, MP2's correlation extrapolated from triple and quadruple zeta (both by PySCF), and Psi4's DLPNO-CCSD(T) less its local MP2 in triple zeta, with its normal cut-offs, but for a tight one on pairs and looser ones on triples. The bases are jun-cc-pV(n+d)Z for H, B to F and Al to Cl, cc-pwCVnZ for the d block, and aug-cc-pwCVnZ less its highest diffuse shell for the heavier p block, with core potentials from Cu on. The d block's outer cores and the heavier p block's d shells are correlated, and other cores are frozen. On 14 small reactions of ours, the local approximation was 0.014 eV (0.6% of their mean size) from canonical CCSD(T) on average, and at most 0.04 eV (3%), and bound every complex a little too weakly.", "charges_and_bond_orders": "Charges, Wiberg's bond orders (both in intrinsic atomic orbitals) and frontier levels are ωB97M-V's in SMD. Atoms are numbered by their lines in that point's own structure, and angles are in degrees.", "free_energies": "A free energy adds to each method's energy the zero-point and thermal terms of a rigid rotor and harmonic oscillator, with Grimme's free-rotor entropy for soft modes, at 1 mol/L. Each state is the lowest arrangement that was found for it, with no symmetry number or entropy of conformers, so values are for one bond. Changes of conformer and of hydrogen bonds, the moves of protons away from an intermediate's centre or within the reactants' and products' complexes, and a metal's uptake of water are all taken to be fast.", "barriers_and_rates": "The barrier is the largest rise in free energy along the path, from the separate reactants, their complex, or any intermediate that is reached before that rise's top. B3LYP-D4, with estimated thermal terms, judges which minima off the path are so reached. But where such a minimum seemed deep enough to raise the barrier, and its way in lay within about 30 kJ/mol of that top, ωB97M-V at 25 °C settles it for all methods. Every method's barrier is along the path that is lowest by ωB97M-V, which needn't be its own lowest. Rates are Eyring's, with no tunnelling or recrossing. The continuum is that of pure water at 25 °C at every temperature, which is a rough stand-in for a hot or concentrated bath, and its own entropy is counted in the energy. Bringing molecules together costs a gas's entropy here, so a barrier from the separate reactants probably grows too fast with temperature, by roughly 15 kJ/mol in 100 K, and these rates give no reliable activation energy."}, "known_errors": "These calculations missed their check against measurements, in every method. On 31 measured rates of molecules in water, ωB97M-V's barriers are 13 kJ/mol (17%) off on average, which is over a hundredfold in rate. It orders 49 of 53 clearly different pairs of molecules' rates rightly, but its differences are about as far off as the measured ones are large. Against 19 etch rates of Si, Ge and their compounds, each taken as one site's barrier, it's 27 kJ/mol (30%) off, and orders only 16 of 21 clear pairs rightly, so it doesn't predict selectivities. Its 22 activation energies are 30 kJ/mol (51%) too low on average. No molecule tested an oxidation, fluoride's attack on Si, or any bond of Si or Ge but Si–O, and nothing tested HfO₂, ZrO₂, a low-k film or any III–V compound but AlN. In our own tests, three new searches in place of the one, with an earlier and less thorough way of following them up, moved 102 barriers by 4 kJ/mol (6%) on average, 13 of them by over 10, and by at most 26. Converging and vibrating the structures again in a triple-zeta basis on every atom moved 21 smaller cases' barriers by 1.2 kJ/mol (1.4%) on average, and by at most 4. The forces leave out the grid's response. Adding it, on a finer grid, moved 34 structures' free energies by 0.3 kJ/mol on average (0.4% of a typical barrier), and by at most 3.", "separate_reactants": {"about": "The zero of every level is the cluster alone at 1 mol/L, and the etchant together with its waters at 1 mol/L, each in the continuum. The etchant's waters are arranged as in a further search, for forms with fewer hydrogen bonds, whose softer vibrations lower the free energy. ", "cluster": {"centre": "Si2", "centre's_charge": 2.04, "centre's_neighbours": [{"atoms": "Si2–C1", "group": "CH₃, which leaves", "length_ang": 1.815, "bond_order": 0.85, "charge": -0.97}, {"atoms": "Si2–F3", "group": "F", "length_ang": 1.599, "bond_order": 0.65, "charge": -0.57, "hydrogen_bonds_accepted": 0, "angle_from_the_leaving_atom": 113}, {"atoms": "Si2–F4", "group": "F", "length_ang": 1.599, "bond_order": 0.65, "charge": -0.57, "hydrogen_bonds_accepted": 0, "angle_from_the_leaving_atom": 113}, {"atoms": "Si2–F5", "group": "F", "length_ang": 1.599, "bond_order": 0.65, "charge": -0.57, "hydrogen_bonds_accepted": 0, "angle_from_the_leaving_atom": 113}], "highest_filled_eV": -12.514, "lowest_empty_eV": 0.85}, "etchant_with_its_waters": {"molecules": "F⁻ + 6 H₂O", "highest_filled_eV": -11.14, "imaginary_modes_counted_as_real_per_cm": ["4i"]}}, "mechanism": "associative: the centre takes a new group, and the bond breaks afterwards", "lowest_path_found": [{"point": "the reactants' complex", "molecules": "SiCH₃F₃ + F⁻ + 6 H₂O", "free_energy_at_25_C_kJ_per_mol": {"ωB97M-V": 35.4, "PBE0-D3(BJ)": 34.4, "r²SCAN-D4": 30.6, "LC-ωPBE-D3(BJ)": 38.3, "ωB97M-V in C-PCM": 36.6}, "energy_without_thermal_terms_by_ωB97M-V_kJ_per_mol": -28.2, "centre": "Si2", "centre's_charge": 2.02, "centre's_neighbours": [{"atoms": "Si2–C5", "group": "CH₃, which leaves", "length_ang": 1.815, "bond_order": 0.85, "charge": -0.96}, {"atoms": "Si2–F1", "group": "F", "length_ang": 1.603, "bond_order": 0.65, "charge": -0.58, "hydrogen_bonds_accepted": 0, "angle_from_the_leaving_atom": 112}, {"atoms": "Si2–F3", "group": "F", "length_ang": 1.598, "bond_order": 0.65, "charge": -0.57, "hydrogen_bonds_accepted": 0, "angle_from_the_leaving_atom": 115}, {"atoms": "Si2–F4", "group": "F", "length_ang": 1.598, "bond_order": 0.65, "charge": -0.57, "hydrogen_bonds_accepted": 0, "angle_from_the_leaving_atom": 115}], "imaginary_modes_counted_as_real_per_cm": ["9i"]}, {"point": "held point 1", "what": "No lower saddle was found for this part, in which Si2–F6 forms. In its place this is the structure relaxed with Si2–F6 held apart, from which DFT falls to the bonded side when it's let go.", "force_left_on_that_bond_eV_per_ang": 0.03, "free_energy_at_25_C_kJ_per_mol": {"ωB97M-V": 43.1, "PBE0-D3(BJ)": 40.6, "r²SCAN-D4": 38.3, "LC-ωPBE-D3(BJ)": 45.9, "ωB97M-V in C-PCM": 39.9}, "energy_without_thermal_terms_by_ωB97M-V_kJ_per_mol": -18.4, "centre": "Si2", "centre's_charge": 2.02, "centre's_neighbours": [{"atoms": "Si2–C5", "group": "CH₃, which leaves", "length_ang": 1.814, "bond_order": 0.85, "charge": -0.96}, {"atoms": "Si2–F1", "group": "F", "length_ang": 1.604, "bond_order": 0.65, "charge": -0.58, "hydrogen_bonds_accepted": 0, "angle_from_the_leaving_atom": 112}, {"atoms": "Si2–F3", "group": "F", "length_ang": 1.601, "bond_order": 0.65, "charge": -0.57, "hydrogen_bonds_accepted": 0, "angle_from_the_leaving_atom": 115}, {"atoms": "Si2–F4", "group": "F", "length_ang": 1.598, "bond_order": 0.66, "charge": -0.57, "hydrogen_bonds_accepted": 0, "angle_from_the_leaving_atom": 115}, {"atoms": "Si2–F6", "group": "F", "length_ang": 3.279, "bond_order": 0, "charge": -0.68, "hydrogen_bonds_accepted": 3, "angle_from_the_leaving_atom": 75}], "other_imaginary_modes_counted_as_real_per_cm": ["51i", "7i"]}, {"point": "intermediate 1", "what": "an adduct", "molecules": "SiCH₃F₄⁻ + 6 H₂O", "free_energy_at_25_C_kJ_per_mol": {"ωB97M-V": 9.5, "PBE0-D3(BJ)": 10.2, "r²SCAN-D4": 7.3, "LC-ωPBE-D3(BJ)": 17.2, "ωB97M-V in C-PCM": -0.6}, "energy_without_thermal_terms_by_ωB97M-V_kJ_per_mol": -69.5, "centre": "Si2", "centre's_charge": 1.94, "centre's_neighbours": [{"atoms": "Si2–C5", "group": "CH₃, which leaves", "length_ang": 1.856, "bond_order": 0.79, "charge": -0.94}, {"atoms": "Si2–F1", "group": "F", "length_ang": 1.733, "bond_order": 0.48, "charge": -0.62, "hydrogen_bonds_accepted": 1, "angle_from_the_leaving_atom": 93}, {"atoms": "Si2–F3", "group": "F", "length_ang": 1.653, "bond_order": 0.59, "charge": -0.59, "hydrogen_bonds_accepted": 1, "angle_from_the_leaving_atom": 121}, {"atoms": "Si2–F4", "group": "F", "length_ang": 1.724, "bond_order": 0.49, "charge": -0.62, "hydrogen_bonds_accepted": 1, "angle_from_the_leaving_atom": 96}, {"atoms": "Si2–F6", "group": "F", "length_ang": 1.655, "bond_order": 0.58, "charge": -0.58, "hydrogen_bonds_accepted": 1, "angle_from_the_leaving_atom": 120}]}, {"point": "saddle 1", "what": "Between the two ends of its descents, Si2–O8 forms.", "unstable_mode_per_cm": "22i", "that_mode_mostly_changes": ["Si2–O8"], "free_energy_at_25_C_kJ_per_mol": {"ωB97M-V": 23.1, "PBE0-D3(BJ)": 33.4, "r²SCAN-D4": 24.1, "LC-ωPBE-D3(BJ)": 33.7, "ωB97M-V in C-PCM": 17.5}, "energy_without_thermal_terms_by_ωB97M-V_kJ_per_mol": -48.5, "note": "By ωB97M-V, with the thermal terms, it lies under a neighbouring minimum, and so is no barrier from that side.", "centre": "Si2", "centre's_charge": 1.93, "centre's_neighbours": [{"atoms": "Si2–C5", "group": "CH₃, which leaves", "length_ang": 1.859, "bond_order": 0.77, "charge": -0.95}, {"atoms": "Si2–F1", "group": "F", "length_ang": 1.673, "bond_order": 0.56, "charge": -0.63, "hydrogen_bonds_accepted": 0, "angle_from_the_leaving_atom": 104}, {"atoms": "Si2–F3", "group": "F", "length_ang": 1.694, "bond_order": 0.52, "charge": -0.6, "hydrogen_bonds_accepted": 1, "angle_from_the_leaving_atom": 105}, {"atoms": "Si2–F4", "group": "F", "length_ang": 1.7, "bond_order": 0.52, "charge": -0.61, "hydrogen_bonds_accepted": 1, "angle_from_the_leaving_atom": 103}, {"atoms": "Si2–F6", "group": "F", "length_ang": 1.705, "bond_order": 0.52, "charge": -0.61, "hydrogen_bonds_accepted": 1, "angle_from_the_leaving_atom": 103}, {"atoms": "Si2–O8", "group": "OH₂", "length_ang": 2.846, "bond_order": 0.08, "charge": -0.8, "hydrogen_bonds_accepted": 0, "angle_from_the_leaving_atom": 179}]}, {"point": "intermediate 2", "what": "an adduct", "molecules": "SiCH₅OF₄⁻ + 5 H₂O", "free_energy_at_25_C_kJ_per_mol": {"ωB97M-V": 23.1, "PBE0-D3(BJ)": 33.2, "r²SCAN-D4": 22.4, "LC-ωPBE-D3(BJ)": 32.6, "ωB97M-V in C-PCM": 12.8}, "energy_without_thermal_terms_by_ωB97M-V_kJ_per_mol": -59.1, "centre": "Si2", "centre's_charge": 1.88, "centre's_neighbours": [{"atoms": "Si2–C5", "group": "CH₃, which leaves", "length_ang": 1.898, "bond_order": 0.72, "charge": -0.92}, {"atoms": "Si2–F1", "group": "F", "length_ang": 1.708, "bond_order": 0.5, "charge": -0.66, "hydrogen_bonds_accepted": 0, "angle_from_the_leaving_atom": 97}, {"atoms": "Si2–F3", "group": "F", "length_ang": 1.709, "bond_order": 0.5, "charge": -0.66, "hydrogen_bonds_accepted": 0, "angle_from_the_leaving_atom": 95}, {"atoms": "Si2–F4", "group": "F", "length_ang": 1.709, "bond_order": 0.5, "charge": -0.66, "hydrogen_bonds_accepted": 0, "angle_from_the_leaving_atom": 97}, {"atoms": "Si2–F6", "group": "F", "length_ang": 1.788, "bond_order": 0.42, "charge": -0.6, "hydrogen_bonds_accepted": 2, "angle_from_the_leaving_atom": 94}, {"atoms": "Si2–O12", "group": "OH₂", "length_ang": 1.966, "bond_order": 0.38, "charge": -0.7, "hydrogen_bonds_accepted": 0, "angle_from_the_leaving_atom": 179}], "imaginary_modes_counted_as_real_per_cm": ["7i"]}, {"point": "saddle 2", "what": "Between the two ends of its descents, Si2–C5 breaks and H19 moves from O8 to C5.", "unstable_mode_per_cm": "1505i", "that_mode_mostly_changes": ["C5–H19", "O8–H19"], "free_energy_at_25_C_kJ_per_mol": {"ωB97M-V": 132.8, "PBE0-D3(BJ)": 130.7, "r²SCAN-D4": 115.4, "LC-ωPBE-D3(BJ)": 139.2, "ωB97M-V in C-PCM": 122.2}, "energy_without_thermal_terms_by_ωB97M-V_kJ_per_mol": 53.7, "centre": "Si2", "centre's_charge": 1.97, "centre's_neighbours": [{"atoms": "Si2–C5", "group": "CH₃, which leaves", "length_ang": 2.141, "bond_order": 0.38, "charge": -0.91}, {"atoms": "Si2–F1", "group": "F", "length_ang": 1.709, "bond_order": 0.49, "charge": -0.62, "hydrogen_bonds_accepted": 1, "angle_from_the_leaving_atom": 89}, {"atoms": "Si2–F3", "group": "F", "length_ang": 1.672, "bond_order": 0.55, "charge": -0.63, "hydrogen_bonds_accepted": 0, "angle_from_the_leaving_atom": 90}, {"atoms": "Si2–F4", "group": "F", "length_ang": 1.686, "bond_order": 0.52, "charge": -0.65, "hydrogen_bonds_accepted": 0, "angle_from_the_leaving_atom": 90}, {"atoms": "Si2–F6", "group": "F", "length_ang": 1.69, "bond_order": 0.52, "charge": -0.6, "hydrogen_bonds_accepted": 1, "angle_from_the_leaving_atom": 175}, {"atoms": "Si2–O8", "group": "OH₂", "length_ang": 1.843, "bond_order": 0.43, "charge": -0.8, "hydrogen_bonds_accepted": 1, "angle_from_the_leaving_atom": 80}], "other_changing_bonds": [{"atoms": "C5–H19", "length_ang": 1.407, "bond_order": 0.36}, {"atoms": "O8–H19", "length_ang": 1.235, "bond_order": 0.38}]}, {"point": "the products' complex", "molecules": "SiHOF₄⁻ + CH₄ + 5 H₂O", "free_energy_at_25_C_kJ_per_mol": {"ωB97M-V": -88.3, "PBE0-D3(BJ)": -80.9, "r²SCAN-D4": -93.7, "LC-ωPBE-D3(BJ)": -79.7, "ωB97M-V in C-PCM": -104.4}, "energy_without_thermal_terms_by_ωB97M-V_kJ_per_mol": -162.5, "centre": "Si2", "centre's_charge": 2.04, "centre's_neighbours": [{"atoms": "Si2–C5", "group": "CH₄, which leaves", "length_ang": 4.037, "bond_order": 0, "charge": -0.67}, {"atoms": "Si2–F1", "group": "F", "length_ang": 1.637, "bond_order": 0.59, "charge": -0.6, "hydrogen_bonds_accepted": 0}, {"atoms": "Si2–F3", "group": "F", "length_ang": 1.716, "bond_order": 0.49, "charge": -0.63, "hydrogen_bonds_accepted": 1}, {"atoms": "Si2–F4", "group": "F", "length_ang": 1.687, "bond_order": 0.52, "charge": -0.65, "hydrogen_bonds_accepted": 0}, {"atoms": "Si2–F6", "group": "F", "length_ang": 1.64, "bond_order": 0.59, "charge": -0.61, "hydrogen_bonds_accepted": 0}, {"atoms": "Si2–O8", "group": "OH", "length_ang": 1.653, "bond_order": 0.72, "charge": -0.91, "hydrogen_bonds_accepted": 1}]}], "barrier": {"at_25_C_kJ_per_mol": {"ωB97M-V": 132.8, "PBE0-D3(BJ)": 130.7, "r²SCAN-D4": 115.4, "LC-ωPBE-D3(BJ)": 139.2, "ωB97M-V in C-PCM": 122.7}, "range_over_the_methods_kJ_per_mol": 23.8, "that_range_as_percent_of_ωB97M-V's_barrier": 18, "by_ωB97M-V_it_runs": "from the separate reactants to saddle 2", "its_parts_by_ωB97M-V_kJ_per_mol": {"energy_in_a_vacuum": 14.7, "the_continuum": 39.0, "zero_point_energy": 8.6, "thermal_enthalpy": -10.5, "minus_T_times_entropy": 81.0}, "the_same_rise_by_the_structures'_B3LYP-D4_kJ_per_mol": 149.8}, "rates": [{"celsius": 25, "barrier_by_ωB97M-V_kJ_per_mol": 132.8, "log10_of_the_rate_per_second_with_1_mol_per_L_of_etchant": {"ωB97M-V": -10.5, "PBE0-D3(BJ)": -10.1, "r²SCAN-D4": -7.4, "LC-ωPBE-D3(BJ)": -11.6, "ωB97M-V in C-PCM": -8.7}, "log10_of_the_dilute_rate_constant_from_the_separate_reactants_by_ωB97M-V_L_per_mol_s": -10.5}, {"celsius": 80, "barrier_by_ωB97M-V_kJ_per_mol": 146.7, "log10_of_the_rate_per_second_with_1_mol_per_L_of_etchant": {"ωB97M-V": -8.8, "PBE0-D3(BJ)": -8.5, "r²SCAN-D4": -6.3, "LC-ωPBE-D3(BJ)": -9.8, "ωB97M-V in C-PCM": -7.3}}], "other_minima": [{"point": "intermediate 3", "what": "an adduct", "molecules": "SiCH₄OF₃⁻ + HF + 5 H₂O", "free_energy_at_25_C_kJ_per_mol": {"ωB97M-V": 26.6, "PBE0-D3(BJ)": 21.9, "r²SCAN-D4": 18.0, "LC-ωPBE-D3(BJ)": 28.8, "ωB97M-V in C-PCM": 15.1}, "energy_without_thermal_terms_by_ωB97M-V_kJ_per_mol": -53.3, "centre": "Si2", "centre's_charge": 1.9, "centre's_neighbours": [{"atoms": "Si2–C5", "group": "CH₃, which leaves", "length_ang": 1.861, "bond_order": 0.78, "charge": -0.94}, {"atoms": "Si2–F1", "group": "F", "length_ang": 1.729, "bond_order": 0.48, "charge": -0.63, "hydrogen_bonds_accepted": 1, "angle_from_the_leaving_atom": 96}, {"atoms": "Si2–F3", "group": "F", "length_ang": 1.763, "bond_order": 0.45, "charge": -0.64, "hydrogen_bonds_accepted": 1, "angle_from_the_leaving_atom": 93}, {"atoms": "Si2–F4", "group": "F", "length_ang": 1.661, "bond_order": 0.57, "charge": -0.59, "hydrogen_bonds_accepted": 1, "angle_from_the_leaving_atom": 118}, {"atoms": "Si2–O10", "group": "OH", "length_ang": 1.686, "bond_order": 0.69, "charge": -0.87, "hydrogen_bonds_accepted": 1, "angle_from_the_leaving_atom": 122}]}], "net_reaction": {"about": "That bond's reaction with the neutral reagent, between separate molecules in the continuum with no explicit water, each at 1 mol/L but for water, which is pure. Against eight measured equilibria, ωB97M-V's net reactions are 28 kJ/mol (109%) too favourable for the four in which HF replaces a borate's OH, and 6 (47%) off on average for the rest. Against the NBS tables (Wagman et al., J. Phys. Chem. Ref. Data 11, Suppl. 2, 1982), ωB97M-V in SMD hydrates a lone HF 14 kJ/mol (43%) too weakly, and a water 4 kJ/mol (16%) too strongly, which by itself makes the side with HF too high.", "smiles": "C[Si](F)(F)F + F >> C + F[Si](F)(F)F", "free_energy_at_25_C_kJ_per_mol": {"ωB97M-V": -93.1, "PBE0-D3(BJ)": -87.0, "r²SCAN-D4": -101.4, "LC-ωPBE-D3(BJ)": -85.7, "CCSD(T)": -99.3, "ωB97M-V in C-PCM": -100.1}, "energy_without_thermal_terms_by_ωB97M-V_kJ_per_mol": -92.0}, "other_saddles_or_held_points": {"about": "These are the structures' own B3LYP-D4 energies, with no thermal terms, above the reactants' complex. None is on the paths above.", "list": [{"between": ["intermediate 3", "an adduct"], "is_a_saddle": true, "energy_kJ_per_mol": 13.7, "changing_bonds_ang": ["Si–O 2.27", "O–H 1.02"]}, {"between": ["intermediate 3", "an adduct"], "is_a_saddle": true, "energy_kJ_per_mol": 26.5, "changing_bonds_ang": ["Si–F 2.35", "F–H 1.32", "O–H 1.08"]}, {"between": ["intermediate 1", "an adduct"], "is_a_saddle": true, "energy_kJ_per_mol": 52.8, "changing_bonds_ang": ["Si–O 2.69"]}, {"between": ["the products' complex", "intermediate 1"], "is_a_saddle": true, "energy_kJ_per_mol": 111.6, "changing_bonds_ang": ["Si–C 2.12", "Si–O 1.88", "C–H 1.41", "O–H 1.24"]}, {"between": ["the products' complex", "an adduct"], "is_a_saddle": true, "energy_kJ_per_mol": 117.9, "changing_bonds_ang": ["Si–C 2.21", "C–H 1.39", "O–H 1.24"]}]}, "starts_in_the_search": 7874, "doubts": ["Some of these results are doubtful; see the notes after them."], "series": ["Si–CH₃, with OH or F on the centre, in which what changes is the number of F groups on the centre", "SiF₃ bound to an organic group, in which what changes is the group that leaves", "SiF₃ bound to a bridging C, in which what changes is the group that leaves", "SiF₃–CH₃ with each etchant"], "structures_ang": {"the separate cluster": ["C -0.373 -0.771 -0.523", "Si 0.302 0.623 0.422", "F 0.434 0.323 1.987", "F 1.766 1.061 -0.048", "F -0.587 1.948 0.321", "H 0.281 -1.651 -0.417", "H -0.444 -0.506 -1.590", "H -1.378 -1.027 -0.152"], "the reactants' complex": ["F 0.357 4.212 -1.402", "Si 0.064 2.660 -1.130", "F 1.133 2.249 -0.016", "F -1.362 2.653 -0.407", "C 0.148 1.681 -2.657", "F -0.612 -0.421 -0.179", "O 2.786 -1.747 1.799", "O -0.915 -2.900 0.665", "O -0.577 0.559 2.250", "O -2.910 -0.011 -1.393", "O 0.264 -1.993 3.040", "O 1.889 -0.953 -0.746", "H 1.153 1.773 -3.098", "H -0.592 2.057 -3.380", "H -0.060 0.625 -2.441", "H 2.511 -1.454 0.901", "H 1.937 -1.855 2.284", "H -0.853 -1.976 0.304", "H -1.864 -3.084 0.725", "H -0.590 0.246 1.305", "H 0.126 1.224 2.281", "H -3.062 0.944 -1.346", "H -2.038 -0.144 -0.941", "H -0.178 -2.450 2.288", "H -0.010 -1.056 2.912", "H 0.943 -0.703 -0.568", "H 2.314 -0.137 -1.047"], "held point 1": ["F 4.107 -0.403 -0.616", "Si 2.584 -0.596 -0.153", "F 1.946 0.864 -0.308", "F 2.686 -0.874 1.417", "C 1.751 -1.889 -1.115", "F -0.440 -0.772 1.103", "O -1.297 3.123 0.116", "O -0.331 1.699 -2.122", "O -1.693 -0.442 -1.085", "O -0.160 1.574 2.123", "O 0.273 -3.040 2.150", "O -3.574 1.471 -0.222", "H 0.714 -2.002 -0.774", "H 1.756 -1.618 -2.182", "H 2.283 -2.846 -0.991", "H -0.910 2.723 -0.696", "H -0.883 2.617 0.855", "H 0.599 1.543 -1.895", "H -0.794 0.874 -1.830", "H -1.772 -1.286 -1.553", "H -1.195 -0.636 -0.231", "H -0.701 1.600 2.925", "H -0.272 0.646 1.760", "H 1.240 -3.016 2.195", "H 0.018 -2.165 1.746", "H -2.876 2.142 -0.054", "H -3.059 0.709 -0.561"], "intermediate 1": ["F -1.568 0.183 2.159", "Si 0.151 0.182 1.937", "F 0.005 -1.370 1.389", "F 1.804 0.135 1.450", "C 0.490 0.524 3.730", "F -0.059 1.430 0.871", "O -3.260 -0.653 0.172", "O 0.500 -2.242 -1.299", "O 1.904 1.606 -2.805", "O -1.699 -0.753 -2.130", "O -0.658 1.758 -1.891", "O 2.617 -0.489 -1.142", "H 1.562 0.580 3.963", "H 0.014 1.474 4.021", "H 0.033 -0.265 4.350", "H -2.673 -0.378 0.909", "H -3.611 -1.515 0.443", "H 1.286 -1.640 -1.338", "H 0.262 -2.222 -0.357", "H 1.888 1.324 -3.732", "H 0.949 1.683 -2.541", "H -0.916 -1.305 -1.891", "H -2.270 -0.770 -1.327", "H -1.054 0.859 -2.035", "H -0.489 1.779 -0.932", "H 2.401 0.273 -1.733", "H 2.390 -0.189 -0.240"], "saddle 1": ["F -1.213 -0.535 3.055", "Si -1.306 -0.627 1.387", "F -0.658 -0.349 -0.153", "F -1.729 1.019 1.388", "C -2.936 -1.461 1.064", "F -0.215 -1.934 1.474", "O 2.013 1.879 -0.429", "O 1.178 0.651 1.928", "O -0.529 0.143 -2.834", "O -0.601 2.904 -0.377", "O 1.976 -2.217 -0.190", "O 2.175 -0.228 -2.117", "H -2.919 -2.510 1.400", "H -3.750 -0.948 1.600", "H -3.183 -1.454 -0.009", "H 1.172 -2.106 0.360", "H 0.330 2.604 -0.448", "H 1.504 1.116 1.124", "H 2.094 -0.968 -1.470", "H -0.686 1.085 -3.003", "H -0.736 0.026 -1.886", "H -1.016 2.240 0.205", "H 0.882 1.363 2.513", "H 1.909 -3.114 -0.550", "H 2.149 1.138 -1.080", "H 2.820 2.413 -0.453", "H 1.274 -0.131 -2.497"], "intermediate 2": ["F -2.313 -0.976 -0.244", "Si -1.834 0.659 -0.120", "F -2.964 0.930 1.133", "F -1.047 2.135 0.229", "C -2.948 1.321 -1.507", "F -0.471 0.273 -1.211", "O 2.746 -1.513 2.067", "O 1.951 1.448 -1.084", "O 0.357 -2.500 1.052", "O 0.499 -2.197 -1.706", "O 1.823 1.044 1.587", "O -0.660 -0.037 1.295", "H -3.216 2.377 -1.333", "H -2.471 1.263 -2.499", "H -3.892 0.753 -1.564", "H 2.013 1.825 2.128", "H 2.521 -0.564 1.921", "H 0.178 0.472 1.439", "H 1.903 2.368 -1.385", "H 1.254 -2.258 1.385", "H -0.370 -0.990 1.191", "H -0.145 -2.720 -2.207", "H 3.529 -1.673 1.518", "H 1.980 1.310 0.644", "H 1.040 1.093 -1.199", "H 0.450 -2.533 0.072", "H 0.085 -1.311 -1.604"], "saddle 2": ["F -1.173 -1.634 -0.790", "Si 0.513 -1.774 -0.551", "F 0.576 -3.084 -1.587", "F 2.166 -1.874 -0.236", "C 0.132 -3.081 1.101", "F 0.785 -0.620 -1.756", "O 2.307 1.434 0.963", "O 0.409 -0.539 0.813", "O 0.265 3.099 0.261", "O -2.647 0.610 -1.487", "O -1.635 1.217 1.067", "O -0.277 1.904 -2.216", "H -0.034 -2.891 2.182", "H 1.002 -3.749 1.057", "H -0.774 -3.599 0.758", "H 2.633 1.509 1.873", "H -1.069 1.995 0.867", "H -0.412 0.027 0.881", "H 0.221 -1.684 1.238", "H 0.404 4.037 0.462", "H 1.079 2.623 0.565", "H -1.907 1.153 -1.849", "H -2.227 -0.262 -1.345", "H -2.145 1.074 0.238", "H 1.709 0.647 0.968", "H 0.177 1.049 -2.083", "H -0.079 2.412 -1.398"], "the products' complex": ["F 3.309 1.082 0.854", "Si 1.908 0.322 1.227", "F 2.153 -0.707 -0.124", "F 1.743 1.302 2.590", "C 1.677 2.515 -2.154", "F 2.026 -0.994 2.198", "O -1.209 -2.699 1.728", "O 0.444 0.843 0.663", "O 0.112 -2.510 -0.678", "O -1.828 -0.020 2.055", "O -0.952 -0.106 -1.522", "O -3.296 0.352 -0.219", "H 2.031 2.964 -1.214", "H 2.023 1.474 -2.211", "H 2.073 3.085 -3.007", "H -0.707 -2.674 0.873", "H -0.906 0.301 -2.400", "H 0.112 0.487 -0.193", "H 0.578 2.535 -2.175", "H 0.967 -2.098 -0.448", "H -0.367 -1.758 -1.094", "H -1.632 -0.987 2.012", "H -1.021 0.391 1.674", "H -1.862 0.078 -1.173", "H -0.571 -3.016 2.384", "H -2.861 0.203 0.662", "H -3.942 -0.365 -0.308"], "intermediate 3": ["F 1.881 -0.784 -0.434", "Si 0.599 -0.501 -1.558", "F -0.858 -0.176 -2.496", "F -0.322 -1.575 -0.687", "C 1.509 -1.153 -3.045", "F 1.679 1.664 3.036", "O 0.101 2.150 1.336", "O 1.838 -0.982 2.314", "O -3.031 0.437 -0.934", "O 0.643 1.125 -1.115", "O -0.826 -1.708 2.094", "O -2.108 0.722 1.686", "H 2.555 -1.411 -2.830", "H 1.488 -0.407 -3.856", "H 0.999 -2.053 -3.426", "H 0.107 -1.456 2.302", "H 0.411 1.778 0.470", "H -2.453 0.623 0.767", "H 1.855 -0.056 2.636", "H -3.414 1.259 -1.274", "H -2.287 0.234 -1.540", "H 0.005 1.665 -1.606", "H 0.966 1.890 2.269", "H -0.787 -1.881 1.136", "H 1.913 -0.902 1.341", "H -1.706 -0.156 1.898", "H -0.754 1.653 1.518"]}, "notes_on_the_results": {"doubts": ["For saddle 1: the surface is so flat that the vibrations don't confirm it as a saddle."]}, "run_times": ["search by a learned potential (OrbMol-v2) plus a model of solvation (27 atoms): 813 s on 32 vCPUs (AMD EPYC).", "convergence of saddles, with the descents to their ends, by B3LYP-D4 in C-PCM water, in PySCF, 8 runs (27 atoms): 344 to 867 s each on 8 vCPUs (AMD EPYC, Intel Xeon).", "relaxation of the lowest candidates by B3LYP-D4 in C-PCM water, in PySCF, 5 runs (27 atoms): 282 to 570 s each on 8 vCPUs (AMD EPYC, Intel Xeon).", "vibrations by B3LYP-D4 in C-PCM water, in PySCF, 9 runs (19 to 27 atoms): 385 to 1,677 s each on 16 vCPUs (AMD EPYC, Intel Xeon).", "def2-TZVPD single points in PySCF, in four functionals in SMD water, and in ωB97M-V also in C-PCM and a vacuum, 15 runs (2 to 27 atoms): 11 to 1,713 s each on 4 vCPUs (AMD EPYC, Intel Xeon).", "search by a learned potential (OrbMol-v2) plus a model of solvation, 4 runs (2 to 8 atoms): 11 to 22 s each on 4 vCPUs (AMD EPYC, Intel Xeon).", "relaxation of the lowest candidates by B3LYP-D4 in C-PCM water, in PySCF, 5 runs (2 to 19 atoms): 12 to 289 s each on 4 vCPUs (AMD EPYC, Intel Xeon).", "vibrations by B3LYP-D4 in C-PCM water, in PySCF, 4 runs (2 to 8 atoms): 7 to 71 s each on 4 vCPUs (AMD EPYC).", "search by a learned potential (OrbMol-v2) plus a model of solvation (19 atoms): 645 s on 16 vCPUs (AMD EPYC)."]}